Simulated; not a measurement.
{"formula": "Ra2In2O5", "space_group": "Ima2", "property": "point defect", "of": {"defect": "interstitial In"}, "method": {"name": "r²SCAN supercell at one k-point, searched from several starting structures in PBEsol, relaxed in VASP, given its energies by single points in our DFT code, corrected for its size, and set against HSE06's band edges", "program": "VASP 6.6.1 for the supercells' structures, with our DFT code for their energies, our DFT code for the band edges and the permittivity, and pydefect 0.10.1 for the correction", "known_error": "This sort of defect wasn't checked systematically, but donors' levels deeper than 0.1 eV were 0.4 eV from measured ones on average, and anion vacancies' 0.6 eV; formation energies were 0.5 eV off for Schottky and Frenkel pairs, nearly all in halides, and a like calculation of neutral oxygen vacancies was 0.8 eV off. All those tests but the oxygen vacancies' had VASP's energies for the supercells, and not our DFT code's. The cells weren't relaxed again in our DFT code, which would usually change the energies only slightly."}, "notes": ["Charges from +3 to +1 were calculated, in a supercell of 72 atoms whose images lie 9.5 Å apart. There, at one mean-value k-point, away from Γ, VASP relaxed eight defect structures with PBEsol, and then, with r²SCAN, the best at each charge that the defect held. A relaxation stops, often at its first step in the second functional, once it is predicted to gain under 4 meV more in the first or 8 meV in the second, and that gain is counted. One that runs out of steps may have up to 50 meV left. The size correction (after Kumagai and Oba) uses a static permittivity of 13.5 to 16.4 by axis.", "Only its likeliest places were calculated, so a lower one may have been missed. Only the nearest neighbours are listed, so longer bonds may be left out.", "The remaining notes are on the crystal's structure and ground state.", "Nearly all the compounds of Ra from which the hull is built are copies of like elements' compounds, so a missing competing phase is likelier than usual.", "The gap of an oxide of Zn, Cd, In or tetravalent Sn in r²SCAN is often half the real one."], "caution": "Some of these results are doubtful; see the notes after them.", "structure": {"cell": {"a": 16.945, "b": 6.203, "c": 6.092}, "sites": [["Ra", "8c", 0.1112, 0.0101, 0], ["In", "4a", 0, 0, 0.4961], ["In", "4b", 0.25, 0.5599, 0.0163], ["O", "4b", 0.25, 0.6521, 0.3433], ["O", "8c", 0.0064, 0.7459, 0.2497], ["O", "8c", 0.1366, 0.0491, 0.4784]], "relaxed_in": "r²SCAN", "starting_structure": "a guess, made by putting other elements into another crystal's structure, with its cell estimated from like compounds, by learned potentials and a fit to DFT's volumes"}, "values": {"host_band_gap_eV": 1.89, "stable_charges": [3, 1], "further_charges_may_be_stable": true, "transition_levels": [{"charges": "+3/+1", "above_valence_band_eV": 1.55, "below_conduction_band_eV": 0.34}], "formation_energy_with_fermi_level_at_valence_band_top_eV": {"+3": -2.54, "+1": 0.56}, "formation_energy_with_fermi_level_in_mid_gap_eV": 0.29, "growth_for_these_energies": {"favours_the_defect": "most", "chemical_potentials_from_elements_at_0_K_eV": {"In": -0.05}, "in_equilibrium_with": ["the phases into which the crystal would decompose, in its place", "solid Ra₃In₄O₉ (structure by analogy)", "solid Ra₃In₂O₆ (structure by analogy)", "solid RaIn₄ (structure by analogy)"]}, "opposite_growth": {"chemical_potentials_from_elements_at_0_K_eV": {"In": -3.1}, "in_equilibrium_with": ["the phases into which the crystal would decompose, in its place", "O₂ gas at 1000 K and 1 bar", "solid Ra₃In₄O₉ (structure by analogy)", "solid Ra₃In₂O₆ (structure by analogy)"], "adds_to_formation_energy_eV": 3.05}}, "ground_state": {"method": "r²SCAN", "program": "our DFT code", "energy_above_hull_meV_per_atom": 10, "magnetic_order": "none"}, "notes_on_the_results": {"notes": ["Aligned by the mean electrostatic potential, HSE06's valence-band top lies 0.56 eV below r²SCAN's, and its conduction-band bottom 0.17 eV above r²SCAN's, whose gap is 1.15 eV with the supercell's settings. These values leave out spin–orbit coupling, which hardly changes the ground state's gap. Unless it is said below, a deep level stays put while those edges move, so its depth changes by that edge's shift.", "The formation energies and levels are from single points in our DFT code with r²SCAN, at the same k-point, on the structures that VASP relaxed: the perfect cell's and the defect's at charges of +3 and +1, and also as the trapped electron distorts it. The elements' energies are our DFT code's too, as the chemical potentials are. The structures, the spins, the orbitals that decide which states count and the band masses are VASP's. So are r²SCAN's own gap and band edges above.", "The level (+3/+1) takes more than one electron at once (negative U), and there the charge +2 lies 0.20 eV higher with its electron self-trapped (and its self-interaction taken out).", "At a charge of +3, it has 5 O at 2.12 to 2.30 Å, and 3 O atoms have moved 0.7 to 0.9 Å towards it. At a charge of +1, it has 3 O at 2.17 to 2.42 Å.", "These energies put the crystal 10 meV per atom above its competing phases of other formulas, which is within the functional's error, so it is taken as level with them, which narrows the chemical potentials' range or fixes them. From its element at 0 K, whatever else that would form, it costs 0.05 eV less.", "No run was made at a negative charge, since the search stops where PBEsol shows no level of the defect's own for more electrons, so such a state isn't ruled out.", "These further numbers aren't settled. The distortion that traps the electron costs 1.40 eV, so that its light would peak at 0.35 eV.", "No charge more negative than +1 was calculated. The defect may rearrange again to take more carriers, so which of those are stable isn't known.", "These numbers aren't settled, and are only for information. With the Fermi level at the valence-band top, the formation energy came out at 2.43 eV at a charge of 0. Counted from the valence-band top, the runs put the level (+1/0) at 1.87 eV.", "With the Fermi level at the valence-band top, the formation energy is −0.79 eV at a charge of +2. By these runs that charge is never stable.", "O₂ is taken as no richer than at 1000 K and 1 bar, and all else is at 0 K. With the Fermi level less than 0.85 eV above the valence-band top its energy is below zero, so it would form until it had pushed the Fermi level back."]}, "run_times": {"this_property": ["Our DFT code, r²SCAN single point, 5 runs: from 44 s (18 atoms, 32 k-points) to 5.2 min (73 atoms, 1 k-point, charged cell) on 4 vCPUs (Intel Xeon), summing to 15 min.", "Our DFT code, HSE06 single point with band energies (18 atoms, 32 k-points, bands at 1 k-point): 2.8 min on 32 vCPUs (Intel Xeon).", "Our DFT code, r²SCAN single point with band energies, 2 runs (18 atoms, 64 k-points): 84 s (bands at 4 k-points) and 1.7 min (bands at 14 k-points) on 4 vCPUs (Intel Xeon).", "Our DFT code, r²SCAN DFPT Γ-point phonons, permittivity and Born charges with their ground state (18 atoms, 75 k-points, 192-point k-mesh for the field's response in a reduced basis): 44 min on 16 vCPUs (Intel Xeon).", "pydefect, finite-size charge corrections, 14 runs: 2 to 5 s each on 4 vCPUs, summing to 45 s.", "Its runs, timed or not, include those on the perfect crystal, and any on an element, but not those behind its hull of competing phases."]}}